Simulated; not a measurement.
{"step": "Ir(MeCp)* → Ir(cyclo[C(CH2)CHCHCHCH])* + H*", "abbreviations": {"MeCp": "methylcyclopentadienyl, C6H7"}, "face": "Ir(211)", "about": "Part of a network of reactions for the thermal atomic layer deposition of Ir on itself. The slab was cut from the crystal at rev-vdW-DF2's lattice (a = 3.859 Å), and is 8.5 Å thick, with its lowest 50% of atoms held. It has (111) terraces three atoms wide, between (100) steps. In rev-vdW-DF2's tests of this slab with Cl, CO and an adatom, a finer k-mesh than the energies' moved an energy of adsorption by up to 0.008 eV (0.4%), a wider cell (where the site was the same) by 0.009 eV (0.5%), and more held layers by 0.02 eV (1.2%), where the percentages are of those energies' mean size.", "method": "Plane-wave PAW DFT in our DFT code. rev-vdW-DF2 made the structures and vibrations, from starts that learned potentials proposed, and r²SCAN+rVV10, optB88-vdW and RPBE are single points on those structures. optB88-vdW is close kin to rev-vdW-DF2, so their agreement shows little, and RPBE has no dispersion, so it binds large fragments too weakly. A star marks what is adsorbed. Each fragment is alone in its cell on a clean face, where a film that grows is crowded and rough. Energies are electronic, with no zero-point energy unless they say so. The slab is Ir72, with its lowest 36 atoms held, in a cell of 1.09 nm² by 25 Å, with a dipole correction. Its k-mesh is 2×2 shifted for structures and 3×3 shifted for energies, which are extrapolated from a Gaussian smearing of 0.2 eV. Each energy had a search for lower electronic states. rev-vdW-DF2's also tested for a magnet, and the other methods have spin only where it found one. Wavenumbers are with the slab held still, so by the reduced mass the stretch of a bond to one of its atoms is too low, by up to about half where that atom is much the lighter. Reactants and products are each at their lowest found, and apart, from runs that aren't among those timed here. Atoms count as bonded within 1.22 times the sum of their covalent radii plus 0.1 Å, and hollows of different stacking aren't told apart.", "search": "The learned potential PET-MAD began 18 scans and 40 guesses with the bonds half made, and refined the lowest, which it also tried at 24 other places. Another learned potential climbed from 32 copies of the lowest tops. DFT tried 2 of the lowest paths, and a lower one may exist. Moves between sites and conformers are taken to be faster than the step. One calculator jumped between all these structures, which is the likely cause of any warning on its trajectory's energy.", "known_errors": ["Against 15 barriers of small molecules on Ru, Rh, Ir and NiAl, derived from measurements (three are those of functionals that match molecular beams, one of them RPBE), the mean absolute error was 0.41 eV (46% of the mean size) in rev-vdW-DF2, 0.50 (55%) in r²SCAN+rVV10, 0.35 (39%) in optB88-vdW and 0.16 (18%) in RPBE. On average rev-vdW-DF2 put the 7 from the gas 0.56 eV (77%) too low, the 5 splittings on the surface 0.29 eV (31%) too low and the 3 recombinations 0.28 eV (22%) too high. In rev-vdW-DF2, 29 differences between them of over 0.2 eV (0.87 on average) were 58% off, and 86% had the right sign. So rev-vdW-DF2 missed our pass mark (0.2 eV and 25%, with differences under 50% off and 85% right in sign). RPBE met it. Trends between faces are barely tested. No measured case had a halogen, a precursor or a large ligand, or was on Mo or a silicide.", "In all 26 whole reactions that were checked against tabulated enthalpies (of metal halides, carbonyls and RuO₄), all four methods put the way from the gaseous precursor to the film too far uphill, by a mean 1.6 to 1.9 eV a molecule (47% to 57% of the mean size). Their spread doesn't show this error, and how it's shared among the steps is unknown.", "A random 162 steps were searched again on PET-MAD alone, about three times as hard and from another seed. In rev-vdW-DF2 its top was over 0.1 eV lower (about 14% of a typical barrier) in 24, and that much higher in 11. Only 10 of the lower ones were converged saddles that lead to the products, and those were at most 0.5 eV lower.", "As a test of the program alone, VASP made r²SCAN+rVV10 single points on the same structures for 1099 steps of smaller fragments without spin. Its barriers differed from our DFT code's by a mean 0.004 eV (0.6% of their mean size), and by at most 0.03."], "outcome": "The top is a saddle that was converged on DFT's forces, with a negative curvature along its mode. DFT relaxations from its two sides gave the structures before and after it. Those could stop at 0.05 eV/Å, so either may be a shelf and no true minimum.", "top_above_the_reactants_eV": {"rev-vdW-DF2": 0.59, "r²SCAN+rVV10": 0.53, "optB88-vdW": 0.7, "RPBE": 0.72, "range": "0.19 eV, 30% of their mean size (0.17 eV without RPBE)"}, "reaction_energy_eV": {"rev-vdW-DF2": -0.97, "r²SCAN+rVV10": -1.11, "optB88-vdW": -0.8, "RPBE": -0.55, "range": "0.56 eV, 65% of their mean size (0.31 eV without RPBE)", "signs": "agree"}, "rates": {"about": "By transition-state theory, at kT/h over the highest in free energy of the top and the two sides, with no tunnelling, diffusion or count of equivalent paths. Where two fragments meet, a constant is per site, and is to be multiplied by both coverages. The adsorbate's atoms vibrate harmonically on a rigid slab, with imaginary modes and those under 50 cm⁻¹ raised to that, which understates the entropy of what is loosely bound.", "°C": [200, 300, 400], "forward": {"rev-vdW-DF2_zero_point_change_to_the_top_eV": -0.15, "rev-vdW-DF2_prefactor_over_the_top_at_300_°C_per_s": "1.2e+12", "log10_rate_constant_per_s": {"rev-vdW-DF2": [7.3, 8.2, 8.8], "r²SCAN+rVV10": [7.9, 8.7, 9.2], "optB88-vdW": [6.1, 7.2, 7.9], "RPBE": [5.9, 7.0, 7.8], "range": [2.0, 1.7, 1.4], "range_without_RPBE": [1.8, 1.5, 1.3]}}, "backward": {"rev-vdW-DF2_zero_point_change_to_the_top_eV": 0.02, "rev-vdW-DF2_prefactor_over_the_top_at_300_°C_per_s": "6.1e+13", "log10_rate_constant_per_s": {"rev-vdW-DF2": [-3.1, -0.1, 2.0], "r²SCAN+rVV10": [-4.0, -0.9, 1.3], "optB88-vdW": [-2.5, 0.4, 2.4], "RPBE": [0.0, 2.4, 4.2], "range": [4.0, 3.3, 2.9], "range_without_RPBE": [1.5, 1.3, 1.1]}}}, "in_rev-vdW-DF2": {"apart": {"Ir(MeCp)*": "Ir to 5 Ir", "Ir(cyclo[C(CH2)CHCHCHCH])*": "Ir to 5 Ir; C to 1 Ir (×5)", "H*": "H to 2 Ir"}, "along_the_path": {"before": {"eV_against_the_top_on_the_structures_mesh": -0.54, "parting_C2–H5_Å": 1.1, "bonded": "Ir to 5 Ir"}, "top": {"eV_against_the_top_on_the_structures_mesh": 0.0, "parting_C2–H5_Å": 1.41, "bonded": "Ir to 5 Ir; C to 1 Ir; H to 1 Ir"}, "after": {"eV_against_the_top_on_the_structures_mesh": -0.75, "parting_C2–H5_Å": 2.43, "bonded": "Ir to 5 Ir; C to 1 Ir; H to 2 Ir"}}, "at_the_top": {"bonds_to_the_slab_Å": {"Ir1–Ir(s)": [2.6, 2.63, 2.73, 2.76, 2.76], "C2–Ir(s)": [2.39], "H5–Ir(s)": [1.74]}, "own_bonds_Å": {"Ir1–C6": 2.22, "C2–C6": 1.48, "Ir1–C7": 2.21, "C6–C7": 1.45, "Ir1–C9": 2.23, "C7–C9": 1.43, "Ir1–C11": 2.23, "C9–C11": 1.44, "Ir1–C13": 2.23, "C6–C13": 1.44, "C11–C13": 1.43}, "bader_charge_e": 0.27, "bader_charges_e": {"Ir1": 0.23, "C2": -0.1, "C6": -0.06, "C7": -0.09, "C9": -0.07, "C11": -0.07, "C13": -0.08}, "work_function_eV": {"clean": 5.53, "with_it": 4.18}, "d_band_centre_of_the_bonded_atoms_when_clean_eV": -2.1, "largest_move_of_a_slab_atom_Å": 0.11, "wavenumbers_cm-1": "846i 67 83 96 102 123 147 282 311 340 357 413 521 541 618 669 794 799 805 814 854 881 896 1006 1020 1029 1038 1083 1216 1225 1310 1342 1376 1398 1434 1681 2959 3058 3129 3131 3142 3153", "structure_Å": "Ir1 0.00 0.00 0.86; C2 -0.17 -2.72 2.49; H3 -1.20 -3.05 2.64; H4 0.50 -3.34 3.11; H5 0.56 -3.32 1.43; C6 0.06 -1.28 2.68; C7 -0.97 -0.26 2.84; H8 -2.03 -0.46 2.96; C9 -0.34 1.02 2.82; H10 -0.85 1.98 2.91; C11 1.07 0.82 2.64; H12 1.82 1.60 2.57; C13 1.32 -0.59 2.56; H14 2.29 -1.06 2.38; Ir(s) 1.14 -0.84 -1.36; Ir(s) -1.02 0.90 -1.35; Ir(s) 1.45 1.73 -0.68; Ir(s) -2.47 -0.88 0.01; Ir(s) -0.35 -2.63 0.11"}}, "doubts": ["Some of these results are doubtful; see the notes after them."], "notes_on_the_results": {"doubts": ["Ir(cyclo[C(CH2)CHCHCHCH])* has a ring that lies on the slab, and holds its Ir by only one carbon, so it's well on the way to splitting."]}, "run_times": ["a search for a fragment's poses with the learned potential PET-MAD (86 atoms): 836 s on 16 vCPUs (Intel Xeon).", "a search for a step's saddles with the learned potential PET-MAD (86 atoms): 770 s on 16 vCPUs (AMD EPYC).", "rev-vdW-DF2 search for a saddle and its ends in our DFT code, with the learned potential PET-MAD choosing the steps (86 atoms): 970 s on 16 vCPUs (AMD EPYC).", "rev-vdW-DF2 relaxation of a slab in our DFT code (72 atoms): 37 s on 16 vCPUs (AMD EPYC).", "rev-vdW-DF2 single point on a slab in our DFT code, with a search for lower electronic states, 3 runs (72 to 86 atoms): 23 to 371 s each on 16 vCPUs (AMD EPYC).", "r²SCAN+rVV10 single point on a slab in our DFT code, with a search for lower electronic states, 2 runs (72 to 86 atoms): 120 to 361 s each on 16 vCPUs (AMD EPYC).", "optB88-vdW single point on a slab in our DFT code, with a search for lower electronic states, 2 runs (72 to 86 atoms): 48 to 74 s each on 16 vCPUs (AMD EPYC).", "RPBE single point on a slab in our DFT code, with a search for lower electronic states, 2 runs (72 to 86 atoms): 37 to 169 s each on 16 vCPUs (AMD EPYC, Intel Xeon).", "searches for saddles and their ends with a learned potential, and not DFT (86 atoms): 30 s on one shared H100.", "rev-vdW-DF2 force constants of an adsorbate by finite differences in our DFT code, 3 runs (86 atoms): 477 to 1,192 s each on 16 vCPUs (AMD EPYC, Intel Xeon)."]}